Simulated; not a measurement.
{"material": "V₃Pt on O-terminated diamond(110)", "family": "contacts to diamond", "design": {"semiconductor": "diamond", "face": "(110)", "contact": "V3Pt", "termination": "O"}, "name": "V₃Pt on O-terminated diamond(110)", "semiconductor": "diamond", "semiconductor_face": "(110)", "contact": "V3Pt", "contact_structure": "relaxed from COD 1538794", "contact_space_group": "Pm-3n", "spin": "none, so any magnetic order is left out", "terminating_element": "O", "segregated_element": null, "method": "Periodic cells of alternating semiconductor and contact, each with two interfaces and its own orientation of the contact, which takes the strain. The learned potential PET-MAD chose each cell's endings and arrangement. Our DFT code then relaxed all but the semiconductor's middle in r²SCAN (PAW, 480 eV). A barrier joins r²SCAN's Fermi level to the bulk's HSE06 band edges through the electrostatic potential in that middle, with spin–orbit coupling in the valence edge. It and the interface energy are means of the cell's two interfaces. The interface energy is against the bulk semiconductor and the strained contact, whose strain energy is the learned potential's, at the chemical potentials given, which are in the middle of any range that is left free, and against the pure element for any added atoms. That with no reservoir has each cell at the potentials that favour it least, of those that the two crystals allow. A relaxation has settled once its forces are under 0.12 eV/Å and the next step promises under 0.03 eV, or once they are under 0.35 eV/Å and two steps have gained under 0.03 eV.", "check_against_measurements": {"summary": "This method failed its comparison with measurements on such contacts. Against published hole barriers of 38 contacts on bare or terminated diamond, it was 0.62 eV off (root mean square), and 0.31 eV too high on average. The difference between two contacts or terminations was 0.66 eV off, which ties with the 0.67 eV of predicting none. Compounds and interface energies are unchecked. That comparison came before terminated faces were made to keep their order, and a rerun of most of those cases was no better. The calculated gap is 5.30 eV, against a measured 5.47 (as quoted by Baumann and Nemanich, Journal of Applied Physics 83, 2072, 1998). So these values are this method's, and aren't known to be a real contact's.", "properties": {}}, "notes": ["with one cell, the barrier is that of the arrangement found, and another search could give a different one", "the interface energy includes the added atoms' binding, against their own gas or crystal, so it can be negative", "every interface is clean and at 0 K; the search lets the outer 3 to 4 Å of each crystal mix, which for a reactive metal can take up most or all of the contact, as that may be only 11 Å thick", "the search is short and can miss the lowest arrangement, and the barriers have no image lowering or band bending", "the k-mesh is shifted to leave out the zone's centre, so states at a band's very edge aren't sampled; a negative barrier means that the Fermi level lies in the band, and its size is rough", "VASP supplied the band edges' small steps from the k-mesh to the true extrema, and the spin–orbit shift", "each face has one terminating atom for each of its outer atoms, and the search favoured arrangements that keep that layer on it under the contact"], "electron_barrier_eV": 3.06, "hole_barrier_eV": 2.23, "hse06_band_gap_eV": 5.3, "interface_energy_J_per_m2": -3.15, "interface_energy_with_no_reservoir_J_per_m2": -3.0, "values_are": "means over the cells", "cells_without_a_result": 0, "barrier_standard_error_eV": 0.52, "barrier_standard_error_is": "from the 0.52 eV by which such a contact's cells usually scatter", "chemical_potentials_against_the_elements_eV": {"C": 0.0, "V": -0.32, "Pt": -0.97}, "cells": [{"contact_face": "(110)", "contact_strains_percent": [5.3, 5.3], "area_angstrom2": 35.9, "formula": "C128O16Pt8V26", "electron_barrier_eV": 3.06, "hole_barrier_eV": 2.23, "interface_energy_J_per_m2": -3.15, "k_mesh": [6, 4, 1], "largest_force_eV_per_angstrom": 0.295, "relaxation_settled": true, "thickest_mixed_layer_angstrom": 0.0, "contact_atoms": 34, "contact_atoms_over_3.6_angstrom_from_the_semiconductors": 26, "structure_from_the_learned_potential": {"lattice_angstrom": [[5.035, 0.0, 0.0], [0.0, 7.121, 0.0], [-1.264, -1.777, 36.299]], "species": ["V", "V", "V", "V", "Pt", "Pt", "V", "V", "V", "V", "O", "O", "O", "O", "O", "O", "O", "O", "C", "C", "C", "C", "C", "C", "C", "C", "C", "C", "C", "C", "C", "C", "C", "C", "C", "C", "C", "C", "C", "C", "C", "C", "C", "C", "C", "C", "C", "C", "C", "C", "C", "C", "C", "C", "C", "C", "C", "C", "C", "C", "C", "C", "C", "C", "C", "C", "C", "C", "C", "C", "C", "C", "C", "C", "C", "C", "C", "C", "C", "C", "C", "C", "C", "C", "C", "C", "C", "C", "C", "C", "C", "C", "C", "C", "C", "C", "C", "C", "C", "C", "C", "C", "C", "C", "C", "C", "C", "C", "C", "C", "C", "C", "C", "C", "C", "C", "C", "C", "C", "C", "C", "C", "C", "C", "C", "C", "C", "C", "C", "C", "C", "C", "C", "C", "C", "C", "C", "C", "C", "C", "C", "C", "C", "C", "C", "C", "O", "O", "O", "O", "O", "O", "O", "O", "V", "V", "V", "V", "Pt", "Pt", "V", "V", "V", "V", "V", "V", "Pt", "Pt", "V", "V", "V", "V", "V", "V", "Pt", "Pt", "V", "V"], "cartesian_positions_angstrom": [[1.258, 6.926, -14.841], [3.773, 6.924, -14.842], [2.512, 4.235, -14.095], [5.03, 2.479, -14.063], [5.032, 5.152, -13.439], [2.515, 1.562, -13.408], [2.517, 5.941, -12.108], [-0.002, 0.848, -12.026], [3.774, 3.379, -11.78], [1.258, 3.38, -11.78], [3.755, 5.122, -10.955], [1.272, 5.127, -10.958], [1.26, 1.66, -10.882], [3.772, 1.66, -10.882], [2.519, 6.98, -10.562], [-0.005, 6.952, -10.565], [2.518, 3.45, -10.358], [-0.003, 3.511, -10.343], [3.768, 5.4, -9.494], [1.263, 5.399, -9.494], [1.247, 1.842, -9.43], [3.784, 1.841, -9.429], [-0.001, 6.242, -9.431], [2.515, 6.248, -9.423], [2.516, 2.653, -9.299], [5.033, 2.68, -9.296], [1.254, 0.864, -8.226], [3.78, 0.86, -8.227], [3.772, 4.446, -8.209], [1.258, 4.444, -8.207], [5.035, 7.117, -8.185], [2.515, 0.003, -8.187], [2.516, 3.57, -8.127], [5.032, 3.578, -8.116], [3.772, 5.347, -6.938], [1.261, 5.346, -6.934], [2.517, 6.239, -6.928], [5.035, 6.232, -6.93], [3.777, 1.778, -6.938], [1.258, 1.778, -6.932], [2.518, 2.674, -6.901], [-0.0, 2.675, -6.896], [2.518, 0.002, -5.668], [3.777, 0.894, -5.673], [1.26, 4.452, -5.662], [5.035, 7.122, -5.669], [3.777, 4.45, -5.666], [1.26, 0.892, -5.669], [5.037, 3.557, -5.652], [2.517, 3.556, -5.654], [1.257, 5.347, -4.406], [2.517, 6.23, -4.411], [3.775, 5.344, -4.408], [3.78, 1.784, -4.405], [-0.003, 6.231, -4.411], [1.261, 1.785, -4.404], [5.038, 2.673, -4.4], [2.521, 2.672, -4.402], [0.0, 0.0, -3.147], [3.777, 4.451, -3.147], [0.0, 3.561, -3.147], [3.777, 0.89, -3.147], [2.518, 0.0, -3.147], [1.259, 4.451, -3.147], [2.518, 3.561, -3.147], [1.259, 0.89, -3.147], [1.259, 1.78, -1.888], [0.0, 6.231, -1.888], [1.259, 5.341, -1.888], [0.0, 2.67, -1.888], [3.777, 1.78, -1.888], [2.518, 6.231, -1.888], [3.777, 5.341, -1.888], [2.518, 2.67, -1.888], [2.518, 3.561, -0.629], [1.259, 0.89, -0.629], [2.518, 0.0, -0.629], [1.259, 4.451, -0.629], [0.0, 3.561, -0.629], [3.777, 0.89, -0.629], [0.0, 0.0, -0.629], [3.777, 4.451, -0.629], [3.777, 5.341, 0.629], [2.518, 2.67, 0.629], [3.777, 1.78, 0.629], [2.518, 6.231, 0.629], [1.259, 5.341, 0.629], [0.0, 2.67, 0.629], [1.259, 1.78, 0.629], [0.0, 6.231, 0.629], [0.0, 0.0, 1.888], [3.777, 4.451, 1.888], [0.0, 3.561, 1.888], [3.777, 0.89, 1.888], [2.518, 0.0, 1.888], [1.259, 4.451, 1.888], [2.518, 3.561, 1.888], [1.259, 0.89, 1.888], [1.259, 1.78, 3.147], [0.0, 6.231, 3.147], [1.259, 5.341, 3.147], [0.0, 2.67, 3.147], [3.777, 1.78, 3.147], [2.518, 6.231, 3.147], [3.777, 5.341, 3.147], [2.518, 2.67, 3.147], [1.257, 0.89, 4.404], [2.517, 0.0, 4.406], [-0.004, 0.002, 4.405], [3.774, 0.891, 4.399], [3.78, 4.452, 4.408], [5.039, 3.566, 4.41], [2.52, 3.568, 4.408], [1.261, 4.451, 4.405], [1.253, 1.78, 5.653], [3.774, 1.778, 5.652], [3.772, 5.344, 5.667], [2.514, 6.232, 5.672], [5.032, 2.673, 5.667], [2.513, 2.672, 5.663], [1.257, 5.341, 5.66], [-0.002, 6.232, 5.672], [1.258, 0.897, 6.894], [3.772, 0.888, 6.892], [2.511, -0.002, 6.931], [1.256, 4.458, 6.923], [3.773, 4.459, 6.925], [0.001, 0.001, 6.934], [5.031, 3.574, 6.933], [2.516, 3.57, 6.934], [1.251, 1.8, 8.111], [3.77, 1.787, 8.115], [1.25, 5.338, 8.181], [3.762, 5.342, 8.182], [5.026, 2.664, 8.198], [2.514, 2.662, 8.202], [-0.01, 6.2, 8.219], [2.503, 6.203, 8.217], [1.254, 0.894, 9.282], [3.773, 0.875, 9.291], [3.762, 4.469, 9.42], [1.251, 4.458, 9.422], [0.005, 0.059, 9.425], [2.503, 0.062, 9.42], [5.017, 3.621, 9.486], [2.512, 3.615, 9.493], [1.259, 1.713, 10.336], [3.771, 1.673, 10.354], [1.256, 5.166, 10.555], [3.763, 5.204, 10.56], [-0.007, 6.995, 10.882], [2.511, 7.001, 10.877], [5.01, 3.34, 10.953], [2.527, 3.338, 10.957], [2.512, 1.596, 11.776], [-0.006, 1.595, 11.773], [1.255, 6.18, 12.027], [3.768, 4.166, 12.104], [3.767, 6.902, 13.404], [1.248, 3.375, 13.433], [1.25, 0.697, 14.061], [3.765, 2.457, 14.089], [-0.008, 5.149, 14.835], [2.509, 5.146, 14.835], [3.766, 0.718, 15.749], [1.248, 2.442, 15.756], [1.25, 6.888, 16.512], [3.767, 3.395, 16.517], [3.766, 6.032, 17.306], [1.251, 4.252, 17.305], [-0.007, 1.58, 18.146], [2.509, 1.578, 18.147], [3.765, 4.252, 18.991], [1.248, 6.036, 18.992], [1.249, 3.395, 19.777], [3.767, 6.891, 19.783], [3.765, 2.442, 20.54], [1.25, 0.717, 20.549]]}, "structure_relaxed_in_r2scan": {"lattice_angstrom": [[5.035, 0.0, 0.0], [0.0, 7.121, 0.0], [-1.26, -1.771, 36.252]], "species": ["V", "V", "V", "V", "Pt", "Pt", "V", "V", "V", "V", "O", "O", "O", "O", "O", "O", "O", "O", "C", "C", "C", "C", "C", "C", "C", "C", "C", "C", "C", "C", "C", "C", "C", "C", "C", "C", "C", "C", "C", "C", "C", "C", "C", "C", "C", "C", "C", "C", "C", "C", "C", "C", "C", "C", "C", "C", "C", "C", "C", "C", "C", "C", "C", "C", "C", "C", "C", "C", "C", "C", "C", "C", "C", "C", "C", "C", "C", "C", "C", "C", "C", "C", "C", "C", "C", "C", "C", "C", "C", "C", "C", "C", "C", "C", "C", "C", "C", "C", "C", "C", "C", "C", "C", "C", "C", "C", "C", "C", "C", "C", "C", "C", "C", "C", "C", "C", "C", "C", "C", "C", "C", "C", "C", "C", "C", "C", "C", "C", "C", "C", "C", "C", "C", "C", "C", "C", "C", "C", "C", "C", "C", "C", "C", "C", "C", "C", "O", "O", "O", "O", "O", "O", "O", "O", "V", "V", "V", "V", "Pt", "Pt", "V", "V", "V", "V", "V", "V", "Pt", "Pt", "V", "V", "V", "V", "V", "V", "Pt", "Pt", "V", "V"], "cartesian_positions_angstrom": [[1.262, 6.918, -14.802], [3.775, 6.919, -14.801], [2.518, 4.173, -14.079], [5.035, 2.493, -14.068], [5.036, 5.102, -13.441], [2.518, 1.561, -13.381], [2.519, 5.96, -12.107], [0.001, 0.85, -12.047], [3.775, 3.385, -11.75], [1.262, 3.385, -11.75], [3.759, 5.137, -10.972], [1.28, 5.136, -10.972], [1.268, 1.669, -10.88], [3.769, 1.669, -10.88], [2.518, 6.991, -10.548], [0.002, 6.959, -10.563], [2.518, 3.481, -10.339], [0.002, 3.505, -10.332], [3.77, 5.392, -9.489], [1.268, 5.389, -9.49], [1.249, 1.834, -9.425], [3.789, 1.834, -9.424], [0.003, 6.242, -9.444], [2.518, 6.241, -9.424], [2.519, 2.65, -9.294], [5.036, 2.669, -9.285], [1.255, 0.856, -8.222], [3.78, 0.858, -8.221], [3.775, 4.439, -8.21], [1.26, 4.441, -8.207], [5.034, 7.111, -8.185], [2.518, -0.003, -8.184], [2.517, 3.564, -8.118], [5.036, 3.573, -8.113], [3.775, 5.343, -6.94], [1.255, 5.343, -6.934], [2.515, 6.228, -6.932], [5.033, 6.228, -6.931], [3.774, 1.777, -6.932], [1.257, 1.773, -6.932], [2.514, 2.669, -6.893], [-0.0, 2.67, -6.893], [2.514, -0.009, -5.671], [3.772, 0.882, -5.673], [1.258, 4.444, -5.663], [5.031, 7.116, -5.672], [3.775, 4.445, -5.668], [1.256, 0.88, -5.672], [5.034, 3.553, -5.648], [2.517, 3.555, -5.649], [1.257, 5.344, -4.409], [2.517, 6.231, -4.407], [3.776, 5.341, -4.411], [3.778, 1.778, -4.409], [-0.002, 6.233, -4.409], [1.259, 1.777, -4.41], [5.037, 2.668, -4.395], [2.518, 2.667, -4.398], [0.0, 0.0, -3.147], [3.777, 4.451, -3.147], [0.0, 3.561, -3.147], [3.777, 0.89, -3.147], [2.518, 0.0, -3.147], [1.259, 4.451, -3.147], [2.518, 3.561, -3.147], [1.259, 0.89, -3.147], [1.259, 1.78, -1.888], [0.0, 6.231, -1.888], [1.259, 5.341, -1.888], [0.0, 2.67, -1.888], [3.777, 1.78, -1.888], [2.518, 6.231, -1.888], [3.777, 5.341, -1.888], [2.518, 2.67, -1.888], [2.518, 3.561, -0.629], [1.259, 0.89, -0.629], [2.518, 0.0, -0.629], [1.259, 4.451, -0.629], [0.0, 3.561, -0.629], [3.777, 0.89, -0.629], [0.0, 0.0, -0.629], [3.777, 4.451, -0.629], [3.777, 5.341, 0.629], [2.518, 2.67, 0.629], [3.777, 1.78, 0.629], [2.518, 6.231, 0.629], [1.259, 5.341, 0.629], [0.0, 2.67, 0.629], [1.259, 1.78, 0.629], [0.0, 6.231, 0.629], [0.0, 0.0, 1.888], [3.777, 4.451, 1.888], [0.0, 3.561, 1.888], [3.777, 0.89, 1.888], [2.518, 0.0, 1.888], [1.259, 4.451, 1.888], [2.518, 3.561, 1.888], [1.259, 0.89, 1.888], [1.259, 1.78, 3.147], [0.0, 6.231, 3.147], [1.259, 5.341, 3.147], [0.0, 2.67, 3.147], [3.777, 1.78, 3.147], [2.518, 6.231, 3.147], [3.777, 5.341, 3.147], [2.518, 2.67, 3.147], [1.259, 0.892, 4.399], [2.518, 0.001, 4.406], [0.001, 0.0, 4.408], [3.777, 0.891, 4.401], [3.78, 4.454, 4.409], [5.04, 3.565, 4.408], [2.517, 3.569, 4.406], [1.259, 4.46, 4.413], [1.254, 1.782, 5.65], [3.77, 1.781, 5.65], [3.77, 5.337, 5.672], [2.514, 6.23, 5.671], [5.029, 2.673, 5.667], [2.513, 2.675, 5.664], [1.253, 5.344, 5.674], [-0.008, 6.231, 5.676], [1.253, 0.899, 6.896], [3.77, 0.896, 6.896], [2.511, 0.0, 6.932], [1.252, 4.453, 6.933], [3.769, 4.453, 6.934], [-0.006, 0.003, 6.936], [5.029, 3.566, 6.942], [2.511, 3.566, 6.941], [1.257, 1.795, 8.121], [3.776, 1.791, 8.122], [1.258, 5.334, 8.189], [3.774, 5.344, 8.186], [5.035, 2.665, 8.215], [2.515, 2.664, 8.213], [0.003, 6.202, 8.222], [2.512, 6.203, 8.222], [1.26, 0.891, 9.292], [3.779, 0.874, 9.297], [3.778, 4.469, 9.427], [1.262, 4.462, 9.448], [0.012, 0.053, 9.429], [2.508, 0.053, 9.429], [5.027, 3.616, 9.496], [2.531, 3.614, 9.494], [1.26, 1.73, 10.337], [3.78, 1.703, 10.343], [1.26, 5.181, 10.567], [3.78, 5.214, 10.553], [-0.007, 7.014, 10.885], [2.53, 7.013, 10.886], [5.017, 3.359, 10.977], [2.539, 3.36, 10.977], [2.522, 1.609, 11.754], [-0.0, 1.608, 11.755], [1.262, 6.194, 12.051], [3.779, 4.184, 12.112], [3.776, 6.909, 13.387], [1.258, 3.33, 13.444], [1.258, 0.72, 14.071], [3.775, 2.4, 14.084], [-0.002, 5.145, 14.806], [2.519, 5.145, 14.806], [3.775, 0.694, 15.757], [1.258, 2.43, 15.767], [1.258, 6.875, 16.507], [3.776, 3.384, 16.5], [3.776, 6.006, 17.292], [1.258, 4.249, 17.294], [-0.0, 1.569, 18.128], [2.517, 1.569, 18.128], [3.775, 4.25, 18.962], [1.258, 6.007, 18.965], [1.258, 3.386, 19.756], [3.776, 6.876, 19.749], [3.775, 2.431, 20.489], [1.258, 0.695, 20.5]]}}], "notes_on_the_results": {"notes": ["the search could add or remove atoms at the chemical potentials given, as if from a reservoir, and the interface energy includes what that gained; had the two crystals been their only source, with pure elements left over, the same cells would give −3.00 J/m², or less if those elements reacted in turn"]}, "run_times": ["structure search with the learned potential PET-MAD, 2 runs (178 to 250 atoms): 1,710 to 2,077 s each on 16 vCPUs (AMD EPYC).", "r²SCAN relaxation in our DFT code (178 atoms): 285 s on 16 vCPUs (AMD EPYC).", "r²SCAN single point in our DFT code (178 atoms): 481 s on 16 vCPUs (AMD EPYC)."]}